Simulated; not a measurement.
{"formula": "Ni6RhPt", "space_group": "P4/mmm", "property": "electric field gradients and quadrupole couplings", "method": {"name": "r²SCAN", "program": "our DFT code", "known_error": "These runs use our DFT code's usual PAW data, as the ground state did."}, "notes": ["The gradients are for atoms at rest. Vzz is the tensor's principal value of largest size. A coupling is the size of eQVzz/h, for the isotope's tabulated quadrupole moment Q (Stone, IAEA, INDC(NDS)-0833, 2021). A site's number counts its element's sites in the structure's order.", "Spin–orbit coupling is left out, which can move the gradients at and beside Pt. In our tests it moved some heavy elements' by next to nothing, and Bi's in Bi₂Se₃ by over half.", "We haven't compared a gradient at Pt with measurement, so the known error doesn't cover it.", "The gradients are those of the magnetic state, whose order, uneven filling of the orbitals or slight distortion can give a site a gradient or an asymmetry that the structure's symmetry forbids. Where it makes a site's atoms differ, the largest is given. An NQR line leaves out the hyperfine field of that order, which would split it.", "The remaining notes are on the crystal's structure and ground state.", "The magnetic orders were compared without spin–orbit coupling, which is strong on Rh, and can change which is lowest.", "r²SCAN can give a metal moments that are too large, or that the real one lacks, and can choose the wrong order."], "caution": "Some of these results are doubtful; see the notes after them.", "structure": {"cell": {"a": 3.608, "c": 7.204}, "sites": [["Ni", "1a", 0, 0, 0], ["Ni", "1b", 0, 0, 0.5], ["Ni", "4i", 0, 0.5, 0.2466], ["Rh", "1c", 0.5, 0.5, 0], ["Pt", "1d", 0.5, 0.5, 0.5]], "relaxed_in": "r²SCAN", "starting_structure": "a calculated one from the Alexandria database"}, "values": {"sites": {"Ni1": {"Vzz_1e21_V_per_m2": 1.92, "asymmetry": 0.0, "isotope": "61Ni", "quadrupole_coupling_size_MHz": 7.54, "highest_NQR_line_MHz": 3.77}, "Ni2": {"Vzz_1e21_V_per_m2": 1.63, "asymmetry": 0.0, "isotope": "61Ni", "quadrupole_coupling_size_MHz": 6.38, "highest_NQR_line_MHz": 3.19}, "Ni3": {"Vzz_1e21_V_per_m2": 2.4, "asymmetry": 0.03, "isotope": "61Ni", "quadrupole_coupling_size_MHz": 9.4, "highest_NQR_line_MHz": 4.7}, "Rh": {"Vzz_1e21_V_per_m2": -0.69, "asymmetry": 0.0}, "Pt": {"Vzz_1e21_V_per_m2": 0.6, "asymmetry": 0.0, "Vzz_axis": "along c"}}}, "ground_state": {"method": "r²SCAN", "program": "our DFT code", "energy_above_hull_meV_per_atom": 7, "magnetic_order": "ferromagnetic"}, "notes_on_the_results": {"notes": ["At Pt, a coarser mesh of k-points changes the gradient by 7%.", "By Löwdin's projections in our DFT code, Pt's d orbitals hold 9.09 electrons, and dxy + dx²−y² − (dxz + dyz)/2 − dz² is +0.01, with z along the axis of Vzz. These counts move charge from anions to cations, so they compare only between sites with like neighbours, and to about 0.03 electron. A positive imbalance makes Vzz more positive, but uneven p orbitals, which aren't counted, often outweigh it.", "The gradient at Pt is what is left of large parts that cancel.", "The gradient at Ni1, Ni2 and Ni3 is less sure than the known error says. In our repeats of gradients over 0.3 × 10²¹ V/m² that passed our other checks, our DFT code's and VASP's sizes differed by over a quarter at 17 of 48 sites of Ni, against 4% of the sites of most other elements.", "At Ni1, Ni2, Ni3 and Rh, a coarser mesh of k-points may change the gradient by up to a quarter, or by 0.04 × 10²¹ V/m² where it is small."]}, "run_times": {"this_property": ["Our DFT code, r²SCAN single point with electric field gradients (8 atoms, 4,096 k-points, spin-polarised): 61 s on 16 vCPUs (Intel Xeon).", "Our DFT code, r²SCAN single point with electric field gradients on a coarser k-mesh as a check, 3 runs (8 atoms, 1,960 k-points, spin-polarised): 75 s to 2.7 min each on 4 vCPUs (Intel Xeon), summing to 6.3 min.", "Our DFT code, r²SCAN search for the lowest filling of the orbitals with electric field gradients on a coarser k-mesh as a check (8 atoms, 1,960 k-points, spin-polarised): 4.2 min on 4 vCPUs (Intel Xeon).", "Our DFT code, r²SCAN single point (8 atoms, 968 k-points, spin-polarised): 2.0 min on 4 vCPUs (Intel Xeon).", "Together these used 67 vCPU-minutes."]}}